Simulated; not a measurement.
{"property": "formation energy and charge levels of a defect in a 2D semiconductor or insulator", "host": "monolayer SnSe (puckered)", "formula": "SnSe", "defect": "an adatom of Bi", "symbol": "Bi_ad", "series": ["Adatoms on monolayer SnSe, with what is put in changing", "Monolayers with Bi as an adatom, with the host changing"], "method": "Plane-wave PAW DFT in our DFT code, on a free-standing monolayer that repeats only in its plane, with no symmetry and no vibrations. r²SCAN+rVV10 made 111 rough relaxations in a cell of 48 sites at one k-point, from different sites, remade bonds, random moves and net spins, and from the lowest neutral shapes among 120 relaxations in a learned potential. The search had no starts from the learned potential PET-MAD. In 3,051 other cases its starts gave a neutral form over 0.1 eV (4% of a typical gap) below the other first starts' in 1.0%, and such a form of another defect in 2.4%. That test covered only neutral states. r²SCAN+rVV10 relaxed the lowest few at each charge in the main cell of 100 sites at Γ, and HSE06, which has no dispersion here, relaxed the lowest few of those, and each charge's shape at the next. r²SCAN+rVV10 also tried HSE06's lowest. rev-vdW-DF2 relaxed only r²SCAN+rVV10's lowest, or failing that HSE06's. Each of these three functionals has its own lattice, which is held. Forces were brought under 0.025 eV/Å. The charges from −2 to +2 were tried. The screened hybrid is a single point on HSE06's structure. It is r²SCAN with a share of exact exchange that follows the sheet's calculated screening, from 7% at short range to 100% at long range. Spin–orbit coupling is only in the values that name it, which are single points with any moment along the normal. Each listed charge's lowest state in the main cell was tested by our DFT code's search for lower electronic states. A charged cell is corrected to a lone defect by our own form of the dielectric-slab correction (after Komsa and others, Phys. Rev. X 4, 031044), with r²SCAN+rVV10's static polarisabilities and the far atoms' potentials.", "lab_check_and_known_error": "This kind missed its lab check for levels, sites and ionisation energies, and passed it for the type of doping. The levels were measured by tunnelling in Mo and W dichalcogenides on substrates, while these sheets are free, and are themselves uncertain by 0.1 to 0.35 eV. With spin–orbit shifts added, HSE06's one-electron levels missed 21 measured depths by 0.30 eV on average (14% of the gap, against a mark of 10%), mostly by being shallower, and ordered 87% of clearly different pairs rightly. Its charge transition levels missed 12 by 0.29 eV (15%), the screened hybrid's by 0.27 (14%), and both ordered only 55% rightly. HSE06 had the measured type of doping in 24 of 26 cases, and the site, shape or spin in 10 of 14, some of them measured on thicker crystals, and two hosts' ionisation energies missed by 3% on average. Before doubtful measurements were set aside those were 25 of 29, 10 of 15 and, for three hosts, 6%. No formation energy was checked against a measurement. In r²SCAN+rVV10, and mostly in Mo and W dichalcogenides, a cell about twice as large moved formation energies and levels by 0.02 eV on average (under 1% of the mean energy or gap), though a shallow carrier's can move by 0.2. In that functional VASP repeated 49 formation energies to 0.02 eV on average (0.7% of their mean size), and 99 levels to under 0.01 eV (0.3% of the gap). In 59 cases from across this kind, a search with three times the starts found an HSE06 state that was over 0.1 eV lower (4% of a typical gap) at 10 of 195 charges, by up to 0.85 eV, though at none in a Mo or W dichalcogenide.", "definitions": "A defect counts as named while its guests stay near their sites and no other atom leaves its own by most of a bond. Other defects of the same atoms, such as swaps, weren't searched in full. Charge transition levels are thermodynamic, between the lowest shapes and spins found at each charge, and include the weakly screened energy of charging a sheet in vacuum. Of the band gaps, only the screened hybrid's and G₀W₀'s have that energy too, so a level just beyond another method's edge (a negative depth) can be inside a free sheet's gap. The screened hybrid's depths can be a few tenths of an eV too large, as its gap is mostly wider than G₀W₀'s and lacks spin–orbit coupling. A substrate or a dielectric would narrow the gap, and make donors and acceptors shallower. A carrier spreads over the cell if its mean weight on the outer half of the atoms is over 60% of that on all. A charge that is only such a carrier isn't counted, and a method that doesn't hold a charge has no value for its levels. A defect that is positive at mid-gap acts as a donor, and one that is negative as an acceptor, while a neutral one may still be a deep trap. There two charges are given where a level lies within 0.1 eV, and a neutral defect's spread carrier counts as given up. The screening length is 2π times the in-plane polarisability. One-electron levels are Kohn–Sham eigenvalues above that method's valence band, aligned by the far atoms with no charge correction. They're among the ten bands on either side of the last filled one, less those that spread over the cell. Without spin or spin–orbit coupling each holds two electrons. HSE06's solid reservoirs have r²SCAN+rVV10's cells, which are scaled to its own minimum unless they hold layers, chains or molecules. In a limit that is rich in one of the host's elements, the monolayer sets the other's, and no further compound is considered. A method in which the monolayer is unstable against its elements has no such limits. Heights count from the bent sheet, and nearest atoms are in Å from the defect's middle, with z along the normal. Moments are Hirshfeld's. A small v is a vacancy.", "notes": ["Bi_ad(+1) ended with another shape in rev-vdW-DF2 than it started with.", "Bi_ad(-1) bends or strains the whole cell, so its energy depends on the cell's size.", "In the screened hybrid the charge -2 isn't listed as stable, since it's the lowest only at Fermi levels where the perfect sheet itself traps carriers, or within 0.05 eV of those."], "host_values": {"lattice_constants_Å": {"HSE06": [4.196, 4.51], "r²SCAN+rVV10": [4.168, 4.492], "rev-vdW-DF2": [4.267, 4.393]}, "bonds_in_HSE06_Å": {"Sn–Se": [2.69, 2.82]}, "band_gap_eV": {"HSE06": 1.6, "screened hybrid": 2.19, "r²SCAN+rVV10": 1.39, "rev-vdW-DF2": 1.01, "r²SCAN+rVV10 with spin–orbit coupling": 1.3, "G₀W₀ from r²SCAN, on HSE06's structure": 2.22}, "valence_band_from_the_vacuum_eV": {"HSE06": -4.77, "screened hybrid": -5.08, "r²SCAN+rVV10": -4.65, "rev-vdW-DF2": -4.53, "r²SCAN+rVV10 with spin–orbit coupling": -4.64}, "static_screening_length_in_r²SCAN+rVV10_Å": 116.7, "carriers_trapped_by_the_perfect_sheet": {"about": "In the same cells and methods, the sheet with no defect was searched for a pair of holes or of electrons that traps itself, from joined atoms and broken bonds, and in HSE06 for a single carrier, from a few distortions. A positive depth means that they are lower trapped than in the band, and a negative one that the state is metastable. No barrier to trapping was calculated, and none of this was checked against a measurement.", "states": [{"carriers": "two electrons", "structure_in_HSE06": "Of the host's atoms, these have drawn together: Se–Sn from 3.37 to 2.87 Å, Se–Sn from 3.37 to 2.95 Å and Sn–Sn from 4.20 to 3.13 Å. Of the host's atoms, these have drawn apart: Se–Sn from 2.82 to 3.43 Å (×2). The sheet bends by 0.4 Å across the cell.", "transition": "(0/-2)", "below_the_conduction_band_eV": {"HSE06": -0.22, "screened hybrid": 0.1, "r²SCAN+rVV10": -0.31}}]}, "formation_energy_eV_per_formula_unit": {"HSE06": -0.79, "r²SCAN+rVV10": -0.65, "rev-vdW-DF2": -0.69}}, "formation_energy_when_neutral_eV": {"from solid Bi (R-3m)": {"HSE06": 1.74, "r²SCAN+rVV10": 1.78, "rev-vdW-DF2": 1.81}}, "energy_released_as_the_free_neutral_atom_joins_the_sheet_eV": {"HSE06": 0.55, "r²SCAN+rVV10": 0.77, "rev-vdW-DF2": 0.97}, "charge_with_the_Fermi_level_at_mid_gap": {"HSE06": "+1 or 0 or -1", "screened hybrid": "0 or -1", "r²SCAN+rVV10": "0 or -1", "rev-vdW-DF2": "0 or -1"}, "charges_stable_within_the_gap": {"HSE06": [1, 0, -1], "screened hybrid": [2, 1, 0, -1]}, "charge_transition_levels": [{"transition": "(+2/+1)", "from_the_vacuum_eV": {"HSE06": -4.82, "screened hybrid": -4.84, "r²SCAN+rVV10": -4.83, "rev-vdW-DF2": -4.86, "r²SCAN+rVV10 with spin–orbit coupling": -4.9}, "above_the_valence_band_eV": {"HSE06": -0.05, "screened hybrid": 0.24, "r²SCAN+rVV10": -0.18, "rev-vdW-DF2": -0.33, "r²SCAN+rVV10 with spin–orbit coupling": -0.26}, "below_the_conduction_band_eV": {"HSE06": 1.65, "screened hybrid": 1.95, "r²SCAN+rVV10": 1.57, "rev-vdW-DF2": 1.34, "r²SCAN+rVV10 with spin–orbit coupling": 1.56}}, {"transition": "(+1/0)", "from_the_vacuum_eV": {"HSE06": -4.05, "screened hybrid": -4.16, "r²SCAN+rVV10": -4.15, "rev-vdW-DF2": -4.18, "r²SCAN+rVV10 with spin–orbit coupling": -4.15}, "above_the_valence_band_eV": {"HSE06": 0.72, "screened hybrid": 0.92, "r²SCAN+rVV10": 0.5, "rev-vdW-DF2": 0.36, "r²SCAN+rVV10 with spin–orbit coupling": 0.49}, "below_the_conduction_band_eV": {"HSE06": 0.88, "screened hybrid": 1.27, "r²SCAN+rVV10": 0.89, "rev-vdW-DF2": 0.65, "r²SCAN+rVV10 with spin–orbit coupling": 0.81}}, {"transition": "(0/-1)", "from_the_vacuum_eV": {"HSE06": -3.91, "screened hybrid": -3.94, "r²SCAN+rVV10": -3.9, "rev-vdW-DF2": -3.95, "r²SCAN+rVV10 with spin–orbit coupling": -3.85}, "above_the_valence_band_eV": {"HSE06": 0.87, "screened hybrid": 1.14, "r²SCAN+rVV10": 0.76, "rev-vdW-DF2": 0.58, "r²SCAN+rVV10 with spin–orbit coupling": 0.8}, "below_the_conduction_band_eV": {"HSE06": 0.73, "screened hybrid": 1.05, "r²SCAN+rVV10": 0.63, "rev-vdW-DF2": 0.43, "r²SCAN+rVV10 with spin–orbit coupling": 0.5}}, {"transition": "(-1/-2)", "from_the_vacuum_eV": {"HSE06": -2.83, "screened hybrid": -2.9, "r²SCAN+rVV10": -2.92, "rev-vdW-DF2": -3.1, "r²SCAN+rVV10 with spin–orbit coupling": -2.96}, "above_the_valence_band_eV": {"HSE06": 1.94, "screened hybrid": 2.18, "r²SCAN+rVV10": 1.73, "rev-vdW-DF2": 1.43, "r²SCAN+rVV10 with spin–orbit coupling": 1.69}, "below_the_conduction_band_eV": {"HSE06": -0.34, "screened hybrid": 0.01, "r²SCAN+rVV10": -0.35, "rev-vdW-DF2": -0.42, "r²SCAN+rVV10 with spin–orbit coupling": -0.39}, "notes_on_the_results": {"caution": ["In HSE06 and the screened hybrid the perfect sheet's own level for trapped electrons is deeper than this one or within 0.2 eV of it, so in this step the defect holds them little better, if at all."]}}], "agreement_of_the_methods": "HSE06, r²SCAN+rVV10 and rev-vdW-DF2 agree on the sign of the formation energy from the elements, and span 0.07 eV, or 4% of the largest. HSE06, screened hybrid, r²SCAN+rVV10 and rev-vdW-DF2 agree on its charge at mid-gap, though a level lies close to there. From the vacuum, the 4 functionals' (+2/+1) levels span 0.04 eV, or 3% of HSE06's gap. From the vacuum, the 4 functionals' (+1/0) levels span 0.13 eV, or 8% of HSE06's gap. From the vacuum, the 4 functionals' (0/-1) levels span 0.05 eV, or 3% of HSE06's gap. From the vacuum, the 4 functionals' (-1/-2) levels span 0.27 eV, or 17% of HSE06's gap.", "states": [{"charge": 2, "method": "HSE06", "net_spin_μB": 1, "structure": "One Bi lies 1.70 Å beyond the sheet's outer plane of atoms, bridging two atoms, with 1 Se at 2.66 Å and 1 Sn at 2.89 Å.", "largest_moments_μB": ["Bi 0.73", "Se 0.06"], "Bader_charges_e": ["Bi +0.48"], "one_electron_levels_in_the_gap_eV": {"HSE06": ["1.42: up, empty, 49% on Sn, 35% on Se, 15% on Bi", "1.54: up, empty, 50% on Sn, 36% on Se, 14% on Bi", "0.88: down, empty, 56% on Bi, 23% on Se, 21% on Sn"], "r²SCAN+rVV10 with spin–orbit coupling": ["0.29: empty", "1.13: empty", "1.17: empty"]}, "charge_correction_eV": 1.9, "nearest_atoms": ["Bi 0.00 0.00 3.11", "Se 1.31 1.32 1.21", "Sn -0.70 -1.97 1.12", "Se -2.85 1.18 1.28", "Sn -0.93 3.28 1.41", "Sn 3.49 -1.52 1.44"]}, {"charge": 1, "method": "HSE06", "net_spin_μB": 0, "structure": "One Bi lies 1.57 Å beyond the sheet's outer plane of atoms, bridging two atoms, with 1 Se at 2.66 Å and 2 Sn at 2.87 and 3.21 Å. The sheet bends by 0.2 Å across the cell.", "Bader_charges_e": ["Bi +0.20"], "one_electron_levels_in_the_gap_eV": {"HSE06": ["1.42: empty, 45% on Sn, 37% on Se, 18% on Bi"], "r²SCAN+rVV10 with spin–orbit coupling": ["1.10 (×2): empty"]}, "charge_correction_eV": 0.5, "nearest_atoms": ["Bi 0.00 0.00 3.12", "Se -0.53 1.71 1.15", "Sn 1.33 -1.75 1.26", "Sn -2.57 -1.56 2.00", "Se -0.62 -3.54 1.37", "Sn 1.68 3.42 1.52"], "next_states_found": [{"higher_by_eV": {"HSE06": 0.01}, "net_spin_μB": 0, "structure": "One Bi lies 1.81 Å beyond the sheet's outer plane of atoms, bridging two atoms, with 1 Se at 2.70 Å and 1 Sn at 2.86 Å."}, {"higher_by_eV": {"HSE06": 0.29}, "net_spin_μB": 2, "structure": "One Bi lies 2.19 Å beyond the sheet's outer plane of atoms, leaning from its nearest atom, with 1 Sn at 2.86 Å."}]}, {"charge": 0, "method": "HSE06", "net_spin_μB": 1, "structure": "One Bi lies 1.58 Å beyond the sheet's outer plane of atoms, with 1 Se at 2.65 Å and 2 Sn at 3.07 and 3.09 Å. Of the host's atoms, these have drawn together: Se–Sn from 3.37 to 2.95 Å. The sheet bends by 0.4 Å across the cell.", "largest_moments_μB": ["Bi 0.46", "Sn 0.15", "Se 0.11"], "Bader_charges_e": ["Bi +0.07"], "one_electron_levels_in_the_gap_eV": {"HSE06": ["0.30: up, filled, 36% on Se, 34% on Bi, 31% on Sn", "0.10: down, filled, 39% on Sn, 35% on Se, 26% on Bi", "1.10: down, empty, 36% on Sn, 33% on Bi, 31% on Se"], "r²SCAN+rVV10 with spin–orbit coupling": ["0.42: filled", "0.83: empty"]}, "nearest_atoms": ["Bi 0.00 0.00 3.33", "Se -0.16 1.54 1.18", "Sn -2.11 -1.90 2.16", "Sn 1.89 -1.91 1.79", "Se -0.12 -3.80 1.64", "Sn 2.11 3.16 1.61"], "next_states_found": [{"higher_by_eV": {"HSE06": 0.15}, "net_spin_μB": 1, "structure": "One Bi lies 2.33 Å beyond the sheet's outer plane of atoms, bridging two atoms, with 2 Sn at 2.86 and 3.15 Å. Of the host's atoms, these have drawn apart: Se–Sn from 2.69 to 3.16 Å."}, {"higher_by_eV": {"HSE06": 0.29}, "net_spin_μB": 3, "structure": "One Bi lies 2.79 Å beyond the sheet's outer plane of atoms, bridging two atoms, with 2 Sn at 3.48 Å."}]}, {"charge": -1, "method": "HSE06", "net_spin_μB": 0, "structure": "One Bi lies 1.55 Å beyond the sheet's outer plane of atoms, with 1 Se at 2.66 Å and 2 Sn at 3.02 Å. Of the host's atoms, these have drawn together: Se–Sn from 3.37 to 2.90 Å and Se–Sn from 3.37 to 2.91 Å. Of the host's atoms, these have drawn apart: Se–Sn from 2.82 to 3.32 Å and Se–Sn from 2.82 to 3.33 Å. The sheet bends by 0.6 Å across the cell.", "Bader_charges_e": ["Bi -0.15"], "one_electron_levels_in_the_gap_eV": {"HSE06": ["0.37: filled, 36% on Sn, 33% on Bi, 31% on Se"], "r²SCAN+rVV10 with spin–orbit coupling": ["0.43 (×2): filled"]}, "charge_correction_eV": 0.43, "nearest_atoms": ["Bi 0.00 0.00 3.46", "Se -0.01 1.42 1.21", "Sn 2.00 -1.99 2.36", "Sn -2.00 -2.00 2.37", "Sn 2.27 3.01 1.67", "Sn -2.28 3.01 1.67"], "next_states_found": [{"higher_by_eV": {"HSE06": 0.31}, "net_spin_μB": 0, "structure": "One Sn lies 1.31 Å outwards and 1.21 Å sideways from a site of Sn, with 2 Se at 2.76 and 2.80 Å and 1 Bi at 3.05 Å. From it, that site's other neighbours are 2 Se at 4.36 and 4.49 Å. One Bi lies 2.40 Å beyond the sheet's outer plane of atoms, bridging two atoms, with 3 Sn at 2.83, 3.05 and 3.27 Å."}, {"higher_by_eV": {"HSE06": 0.46}, "net_spin_μB": 2, "structure": "One Sn lies 0.97 Å outwards and 0.65 Å sideways from a site of Sn, with 2 Se at 2.76 Å and 1 Bi at 3.03 Å. From it, that site's other neighbours are 1 Se at 3.92 Å. One Bi lies 2.88 Å beyond the sheet's outer plane of atoms, bridging two atoms, with 2 Sn at 3.03 and 3.24 Å."}]}, {"charge": -2, "method": "HSE06", "net_spin_μB": 1, "structure": "One Sn lies 1.24 Å outwards and 1.08 Å sideways from a site of Sn, with 2 Se at 2.77 Å and 1 Bi at 3.06 Å. From it, that site's other neighbours are 2 Se at 4.20 and 4.32 Å. One Sn lies 1.21 Å outwards and 0.98 Å sideways from a site of Sn, with 2 Se at 2.78 Å and 1 Bi at 3.04 Å. From it, that site's other neighbours are 1 Se at 4.20 Å. One Bi lies 2.76 Å beyond the sheet's outer plane of atoms, in a hollow, with 3 Sn at 3.04 (×2) and 3.06 Å. Those two sites are 6.16 Å apart, in one plane of atoms. The sheet bends by 0.2 Å across the cell.", "largest_moments_μB": ["Bi 0.47", "Sn 0.15", "Se 0.15"], "Bader_charges_e": ["Sn +0.66", "Sn +0.65", "Bi -0.48"], "one_electron_levels_in_the_gap_eV": {"HSE06": ["0.42: up, filled, 35% on Se, 34% on Sn, 31% on Bi", "1.20: down, empty, 37% on Sn, 34% on Bi, 29% on Se"], "r²SCAN+rVV10 with spin–orbit coupling": ["0.14: filled", "0.17: filled", "0.49: filled", "0.96: empty"]}, "charge_correction_eV": 1.97, "nearest_atoms": ["Sn 1.57 -1.44 2.59", "Sn -1.43 1.65 2.53", "Bi -1.03 -0.91 4.12", "Se 0.37 -3.65 1.41", "Se -3.70 0.62 1.32", "Se 0.56 0.55 0.94", "Se -1.67 2.88 -1.48", "Se 4.72 -3.93 1.37", "Sn -1.81 -1.98 1.37", "Se 2.54 -1.63 -1.61", "Se 0.43 5.15 1.13", "Se -3.72 5.17 1.15", "Se 4.61 0.69 1.16", "Sn 0.58 -3.93 -1.28", "Sn -3.55 0.50 -1.39", "Sn 4.62 -4.10 -1.28", "Sn -5.75 2.61 1.40", "Sn 6.67 -2.00 1.46", "Sn 4.57 0.21 -1.50", "Sn 0.35 4.70 -1.54", "Sn -3.64 4.73 -1.53"], "next_states_found": [{"higher_by_eV": {"HSE06": 0.04}, "net_spin_μB": 1, "structure": "One Sn lies 1.02 Å outwards and 0.69 Å sideways from a site of Sn, with 2 Se at 2.72 and 2.93 Å and 1 Bi at 2.99 Å. From it, that site's other neighbours are 2 Se at 3.77 and 4.09 Å. One Bi lies 3.08 Å beyond the sheet's outer plane of atoms, bridging two atoms, with 2 Sn at 2.99 and 3.04 Å. Of the host's atoms, these have drawn together: Se–Sn from 3.37 to 2.97 Å. Of the host's atoms, these have drawn apart: Se–Sn from 2.69 to 3.47 Å. The sheet bends by 0.2 Å across the cell."}]}], "lowest_neutral_shapes_of_the_search": [{"method": "r²SCAN+rVV10, roughly, in the small cell", "above_the_lowest_eV": 0.0, "net_spin_μB": 1, "structure": "One Bi lies 1.57 Å beyond the sheet's outer plane of atoms, with 1 Se at 2.65 Å and 2 Sn at 3.06 and 3.11 Å. Of the host's atoms, these have drawn together: Se–Sn from 3.36 to 2.92 Å. The sheet bends by 0.2 Å across the cell."}, {"method": "r²SCAN+rVV10, roughly, in the small cell", "above_the_lowest_eV": 0.05, "net_spin_μB": 1, "structure": "One Bi lies 2.31 Å beyond the sheet's outer plane of atoms, bridging two atoms, with 2 Sn at 2.86 and 3.16 Å. Of the host's atoms, these have drawn apart: Se–Sn from 2.69 to 3.15 Å."}, {"method": "r²SCAN+rVV10, roughly, in the small cell", "above_the_lowest_eV": 0.2, "net_spin_μB": 3, "structure": "One Bi lies 2.71 Å beyond the sheet's outer plane of atoms, bridging two atoms, with 2 Sn at 3.35 and 3.46 Å."}, {"method": "r²SCAN+rVV10, roughly, in the small cell", "above_the_lowest_eV": 0.26, "net_spin_μB": 1, "structure": "One Bi lies 2.03 Å beyond the sheet's outer plane of atoms, with 1 Se at 2.71 Å and 2 Sn at 3.19 and 3.22 Å."}], "run_times": ["r²SCAN+rVV10 single point in our DFT code (48 atoms): 23 s on 4 vCPUs (AMD EPYC).", "r²SCAN+rVV10 rough relaxations of the search, up to eight in turn, in our DFT code, 22 runs (49 atoms): 109 to 4,842 s each on 4 vCPUs (AMD EPYC 9755).", "relaxations with a learned potential, and not DFT (49 atoms): 2 s on one shared H100.", "r²SCAN+rVV10 single point in our DFT code, 7 runs (100 to 101 atoms): 43 to 389 s each on 16 vCPUs (AMD EPYC, AMD EPYC 9755, Intel Xeon 6975P-C, Intel Xeon Platinum 8259CL).", "r²SCAN+rVV10 relaxation in our DFT code, 16 runs (101 atoms): 196 to 672 s each on 16 vCPUs (AMD EPYC 9755, Intel Xeon 6975P-C).", "HSE06 single point in our DFT code (100 atoms): 12 s on one H200.", "HSE06 relaxation in our DFT code, 23 runs (101 atoms): 13 to 34 s each on one H100.", "HSE06 search for a lower electronic state in our DFT code, 7 runs (101 atoms): 33 to 52 s each on one H100.", "r²SCAN+rVV10 search for a lower electronic state in our DFT code, 6 runs (101 atoms): 344 to 552 s each on 16 vCPUs (AMD EPYC 9755, Intel Xeon Platinum 8488C).", "screened hybrid single point in our DFT code (100 atoms): 36 s on one H200.", "screened hybrid single point with a search for a lower electronic state in our DFT code, 5 runs (101 atoms): 55 to 133 s each on one H100.", "rev-vdW-DF2 single point in our DFT code (100 atoms): 33 s on 16 vCPUs (AMD EPYC).", "rev-vdW-DF2 relaxation with a search for a lower electronic state in our DFT code, 5 runs (101 atoms): 192 to 480 s each on 16 vCPUs (AMD EPYC 9755, Intel Xeon 6975P-C).", "r²SCAN+rVV10 spin–orbit single point in our DFT code (100 atoms): 15 s on one H200.", "r²SCAN+rVV10 spin–orbit single point with a search for a lower electronic state in our DFT code, 5 runs (101 atoms): 17 to 40 s each on one H100."]}